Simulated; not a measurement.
{"title": "On fluorinated rutile SnO₂(110), with 9.3 F per nm², one Sn atom takes 3 acnac in exchange for the surface's halide", "sort": "ligand exchange", "process": "A model of a step in thermal atomic layer etching. Materials and reagents are varied systematically, so this pair needn't be a known or workable etch.", "surface": "fluorinated rutile SnO₂(110), with 9.3 F per nm². The reacting atom is one of the top Sn atoms, chosen for its bonds to F. It starts with 5 O and 1 F as neighbours, of which 1 F is terminal.", "notation": "Each energy is that of its equation's right side less the left, so it's negative where energy is released. What isn't in square brackets is a gas. acnac is 4-iminopent-2-en-2-olate.", "series": [{"series": "On fluorides and fluorinated surfaces, a metal atom takes 3 acnac in exchange for the surface's halide", "what_changes": "the surface", "here": "fluorinated rutile SnO₂(110), with 9.3 F per nm²"}, {"series": "On fluorinated rutile SnO₂(110), with 9.3 F per nm², one Sn atom takes 3 of an anionic ligand in exchange for the surface's halide", "what_changes": "the ligand", "here": "acnac"}, {"series": "On fluorinated rutile SnO₂(110), with 9.3 F per nm², one Sn atom takes one acnac after another", "what_changes": "their number", "here": 3}], "method": {"slab": "The slab was cut from the bulk crystal, with 4 trilayers, of which the lowest 2 are held. Some of the top layer's O were each exchanged for two F, at places that were sought with the learned potential PET-MAD and ranked in r²SCAN+rVV10. Its back has the same ending, which is held too. For this record DFT relaxed all but the 78 held atoms of the slab's 156 (Sn₄₈O₈₄F₂₄), in a periodic cell of 11.71 by 11.71 Å at 70° (1.29 nm²) that is 35 Å high.", "dft": "Plane-wave PAW DFT in our DFT code, with a cutoff of 570 eV (around which the plane waves fade out), the Γ point alone, Gaussian smearing of 0.02 eV and a dipole correction. Each gas is one molecule in a box, at the same cutoff. Structures were converged on r²SCAN+rVV10's own forces, to 0.03 eV/Å unless a doubt says otherwise, by our optimiser, in which a learned potential only chooses the next point. Each energy is then a single point with a search for lower electronic states, magnetic ones included. The values in HSE06-D3(BJ), rev-vdW-DF2, RPBE and ωB97M-V are such single points on r²SCAN+rVV10's structures, and not those methods' own minima or saddles. RPBE has no dispersion term, so can put a state that dispersion binds, as it does a large adsorbed molecule, far too high.", "search": "Each changed surface was searched with the potential PET-MAD-S 1.6, learned from r²SCAN without spin, with D3(BJ) added, in 480 to 768 relaxations from random starts, short hot dynamics, ligands placed anew and hops of anions. Only forms in which every ligand is whole and bonded to the reacting atom, and no other metal atom has moved by over 1.6 Å, were counted. Those counts include a deeper search, from new starts and with more moves of anions, for the surface with 2 acnac on its Sn atom and 2 F fewer, the surface with 3 acnac on its Sn atom and 3 F fewer and the surface without its Sn atom and 4 F. The vacancy was also searched without the limit on moves, which gained 0.1 eV at most. More starts were then made from these states' forms and their relatives' (with other ligands, or more or fewer, on this slab or a like one), and most were first relaxed and ranked with a second learned potential. Such a start led DFT to the given form of [the surface with 2 acnac on its Sn atom and 2 F fewer] and [the surface with 3 acnac on its Sn atom and 3 F fewer]. This record's counts and times leave out that ranking, and the starts that weren't kept. Molecules' shapes and spins were searched with the learned potential OrbMol-v2. DFT relaxed the lowest one or few of each, and its own lowest is given. A lower form may exist."}, "known_errors": ["This sort missed our check against the temperatures at which chlorosilanes and TiCl₄ begin to etch fluoride powders, which tests only an order. Over 17 cases, the energy of an atom's whole removal from one flat face in r²SCAN+rVV10 put 28 of 38 like pairs (74%) in the measured order, where the mark was 75% and chance gives 50%. Those cases rest on seven slabs, and no other ligand or sort of surface was tested.", "A search with twice the effort and another seed led DFT to a form of one of the changed surfaces over 0.1 eV lower in 11 of 46 repeated cases (by up to 1.33 eV). Those repeats were made without any deeper search. On halides, slabs with 1.5 to 2.1 times the atoms changed 12 cases' energies by 0.076 eV on average (2.1% of their mean size), and by at most 0.22. VASP, on the same structures and where it found the same total moments, changed 26 cases' energies by 0.035 eV on average (1.3% of their mean size), and by at most 0.18. A finer k-mesh changed 24 cases' energies by 0.007 eV on average (0.2% of their mean size), and by at most 0.08.", "With two or more ligands on the atom, one search alone can miss a far lower form. ", "Molecules and crystals passed our check of the changes between like cases, against measured or tabulated enthalpies, which include the vibrations that these energies lack. r²SCAN+rVV10's mean errors, with their shares of the enthalpies' mean size, were 0.17 eV (5%) for 19 sublimations of halides, 0.10 eV (9%) for 13 gaseous dimers and adducts, 0.31 eV (33%) for 9 gas reactions that each exchange two to four F for Cl (half of it from InF₃ alone) and 0.33 eV (35%) for 4 reactions that form gaseous acetylacetonates. In the first two groups its values mostly lie above the enthalpies. On r²SCAN+rVV10's structures the four shares were 4, 8, 50 and 52% in HSE06-D3(BJ); 11, 10, 39 and 46% in rev-vdW-DF2; 43, 42, 41 and 53% in RPBE; 4, 5, 35 and 24% in ωB97M-V.", "Energies are electronic ones, extrapolated to no smearing, with no zero-point, thermal or entropy terms and no spin–orbit coupling. They hold for this slab and coverage, and the slab's size wasn't varied for this case.", "These are differences between minima. No barrier was calculated, nor any decomposition of the ligands, and each gas is the one written molecule, though some would condense or form larger ones."], "doubts": ["Binding on this face changes with the number of layers. On the bare slab, split water is bound about 0.1 eV (6%) more weakly than with five or six.", "Some of these results are doubtful; see the notes after them."], "values": [{"quantity": "energy to take up the last ligand from its acid", "definition": "[the surface with 2 acnac on its Sn atom and 2 F fewer] + Hacnac → [the surface with 3 acnac on its Sn atom and 3 F fewer] + HF", "eV": {"r²SCAN+rVV10": -0.15, "HSE06-D3(BJ)": -0.28, "rev-vdW-DF2": -0.1, "RPBE": 0.72}, "agreement": "The 3 methods with dispersion agree on the sign, and span 0.18 eV, or 120% of r²SCAN+rVV10's value. RPBE, without dispersion, has the opposite sign to r²SCAN+rVV10."}, {"quantity": "energy for the atom to leave with its ligands", "definition": "[the surface with 3 acnac on its Sn atom and 3 F fewer] → [the surface without its Sn atom and 4 F] + SnF(acnac)₃", "eV": {"r²SCAN+rVV10": 5.93, "HSE06-D3(BJ)": 6.02, "rev-vdW-DF2": 4.95, "RPBE": 1.51, "ωB97M-V": 6.2}, "agreement": "The 4 methods with dispersion agree on the sign, and span 1.25 eV, or 21% of r²SCAN+rVV10's value. RPBE, without dispersion, has the same sign as r²SCAN+rVV10."}, {"quantity": "energy for the atom to leave as its plain halide", "definition": "[the starting surface] → [the surface without its Sn atom and 4 F] + SnF₄", "eV": {"r²SCAN+rVV10": 5.96, "HSE06-D3(BJ)": 5.73, "rev-vdW-DF2": 4.69, "RPBE": 2.67, "ωB97M-V": 5.98}, "agreement": "The 4 methods with dispersion agree on the sign, and span 1.29 eV, or 22% of r²SCAN+rVV10's value. RPBE, without dispersion, has the same sign as r²SCAN+rVV10."}, {"quantity": "energy of the whole removal from this site", "definition": "[the starting surface] + 3 Hacnac → [the surface without its Sn atom and 4 F] + SnF(acnac)₃ + 3 HF", "eV": {"r²SCAN+rVV10": 5.71, "HSE06-D3(BJ)": 5.52, "rev-vdW-DF2": 4.68, "RPBE": 3.62, "ωB97M-V": 5.66}, "agreement": "The 4 methods with dispersion agree on the sign, and span 1.03 eV, or 18% of r²SCAN+rVV10's value. RPBE, without dispersion, has the same sign as r²SCAN+rVV10."}], "notes": ["In the search for the surface with 2 acnac on its Sn atom and 2 F fewer, the learned potential met a form 0.30 eV below the given one, in which a ligand broke up or bonded to another atom than a metal's, and which DFT didn't calculate. That form was passed over, so the state may be metastable.", "With 2 acnac, 2 of the surface's own O have changed site. That state's energy includes this, on which the methods can differ much.", "With 2 acnac, the Sn atom has moved 2.2 Å from its site, and is already partly removed.", "In the search for the surface with 3 acnac on its Sn atom and 3 F fewer, the learned potential met a form 0.34 eV below the given one, in which a ligand broke up or bonded to another atom than a metal's, and which DFT didn't calculate. That form was passed over, so the state may be metastable.", "With 3 acnac, 2 of the surface's own O have changed site. That state's energy includes this, on which the methods can differ much.", "With 3 acnac, the Sn atom has moved 6.3 Å from its site, and is already partly removed."], "states": {"about": "All of these are r²SCAN+rVV10's, unless a key names another method. An atom's number is its place in the cell, and a bonded neighbour is any atom within about 1.3 times the sum of the covalent radii. A slab's gap and edges are those of the whole thin slab at its k-points, surface states and underside included, so they aren't the material's own. Where a molecule has no bound empty level, its LUMO is a state of its box. The dipole is the whole cell's, and is positive where its positive end is on top. Numbers differ from state to state. Positions are those of the reacting atom, its ligands and their bonded neighbours, or of the atoms around a vacancy, with the vacuum along +z.", "each": [{"state": "the starting surface", "formula": "Sn₄₈O₈₄F₂₄", "bonded_neighbours_Å": {"Sn139": "F151 1.90, O109 2.09, O123 2.09, O131 2.09, O127 2.09, O121 2.09"}, "bonds_that_tie_it_to_the_surface_Å": {"Sn139": [2.09, 2.09, 2.09, 2.09, 2.09]}, "bader_charges_e": {"Sn139": 2.65}, "gap_eV": {"r²SCAN+rVV10": 2.17, "HSE06-D3(BJ)": 3.29}, "band_edges_from_the_vacuum_eV": {"r²SCAN+rVV10": {"highest_filled": -9.93, "lowest_empty": -7.76}, "HSE06-D3(BJ)": {"highest_filled": -10.93, "lowest_empty": -7.64}}, "dipole_e_Å": -0.01, "positions_Å": "O109 7.16 0.92 16.07; O121 9.24 0.74 18.04; O123 6.62 -1.09 18.04; O127 5.08 1.10 18.04; O131 7.70 2.94 18.04; Sn139 7.16 0.92 18.15; F151 7.16 0.92 20.05"}, {"state": "the surface with 2 acnac on its Sn atom and 2 F fewer", "formula": "Sn₄₈C₁₀H₁₆N₂O₈₆F₂₂", "other_starts_relaxed_by_dft_lie_higher_by_eV": [0.9, 0.91, 1.19, 1.19, 1.2], "bonded_neighbours_Å": {"Sn139": "O170 2.06, O121 2.09, O131 2.14, O127 2.25, N161 2.07, N176 2.13"}, "bonds_that_tie_it_to_the_surface_Å": {"Sn139": [2.09, 2.14, 2.25]}, "ligands'_bonds_to_metal_atoms_Å": ["acnac: O155–Sn144 2.05, N161–Sn139 2.07", "acnac: O170–Sn139 2.06, N176–Sn139 2.13"], "rise_from_its_starting_place_Å": 1.75, "bader_charges_e": {"Sn139": 2.52, "O155": -1.27, "N161": -1.34, "O170": -1.23, "N176": -1.34, "sum over the ligands": -0.92}, "gap_eV": {"r²SCAN+rVV10": 0.94, "HSE06-D3(BJ)": 1.56}, "dipole_e_Å": 2.09}, {"state": "the surface with 3 acnac on its Sn atom and 3 F fewer", "formula": "Sn₄₈C₁₅H₂₄N₃O₈₇F₂₁", "other_starts_relaxed_by_dft_lie_higher_by_eV": [1.82, 1.84, 1.87, 2.21], "bonded_neighbours_Å": {"Sn139": "O154 2.06, O123 2.08, O184 2.08, N175 2.07, N190 2.07, F152 2.16"}, "bonds_that_tie_it_to_the_surface_Å": {"Sn139": [2.08, 2.16]}, "ligands'_bonds_to_metal_atoms_Å": ["acnac: O154–Sn139 2.06, N160–Sn140 2.16", "acnac: O169–Sn144 2.08, N175–Sn139 2.07", "acnac: O184–Sn139 2.08, N190–Sn139 2.07"], "rise_from_its_starting_place_Å": 3.05, "bader_charges_e": {"Sn139": 2.56, "O154": -1.27, "N160": -1.33, "O169": -1.25, "N175": -1.37, "O184": -1.25, "N190": -1.39, "sum over the ligands": -1.52}, "gap_eV": {"r²SCAN+rVV10": 1.54, "HSE06-D3(BJ)": 2.18}, "band_edges_from_the_vacuum_eV": {"r²SCAN+rVV10": {"highest_filled": -5.42, "lowest_empty": -3.88}, "HSE06-D3(BJ)": {"highest_filled": -5.87, "lowest_empty": -3.69}}, "dipole_e_Å": 2.76, "positions_Å": "O123 6.59 -3.75 19.38; Sn139 7.16 -4.56 21.20; Sn140 4.49 -0.77 18.19; Sn144 5.64 -8.19 18.08; F152 8.24 -6.10 20.14; O154 5.83 -3.16 21.93; C155 5.86 -2.25 22.85; C156 6.52 -2.59 24.15; C157 5.30 -1.01 22.64; C158 4.81 -0.49 21.40; C159 4.31 0.91 21.42; N160 4.80 -1.18 20.28; H161 7.59 -2.74 23.99; H162 6.13 -3.54 24.53; H163 6.39 -1.81 24.90; H164 5.29 -0.33 23.48; H165 4.45 1.37 22.40; H166 3.25 0.93 21.17; H167 4.83 1.50 20.66; H168 5.12 -2.13 20.41; O169 5.67 -8.50 20.14; C170 4.55 -8.67 20.81; C171 3.83 -9.96 20.64; C172 4.06 -7.68 21.65; C173 4.61 -6.39 21.78; C174 3.83 -5.35 22.51; N175 5.77 -6.10 21.24; H176 4.52 -10.79 20.57; H177 3.26 -9.93 19.70; H178 3.13 -10.13 21.46; H179 3.13 -7.89 22.16; H180 4.44 -4.87 23.28; H181 2.94 -5.78 22.96; H182 3.52 -4.56 21.81; H183 6.17 -6.92 20.77; O184 7.78 -5.43 22.99; C185 8.94 -5.33 23.57; C186 9.15 -6.32 24.67; C187 9.90 -4.40 23.26; C188 9.82 -3.44 22.23; C189 10.97 -2.49 22.05; N190 8.79 -3.31 21.42; H191 9.11 -7.32 24.25; H192 8.34 -6.24 25.40; H193 10.11 -6.17 25.18; H194 10.82 -4.41 23.84; H195 11.40 -2.22 23.01; H196 10.66 -1.59 21.52; H197 11.73 -2.99 21.44; H198 8.94 -2.61 20.67"}, {"state": "Hacnac", "formula": "C₅H₉NO", "bonded_neighbours_Å": {"H1": "N8 1.02"}, "bader_charges_e": {"H1": 0.51, "O2": -1.21, "N8": -1.28}}, {"state": "HF", "formula": "HF", "bonded_neighbours_Å": {"H1": "F2 0.92"}, "bader_charges_e": {"H1": 0.72, "F2": -0.72}}, {"state": "the surface without its Sn atom and 4 F", "formula": "Sn₄₇O₈₄F₂₀", "other_starts_relaxed_by_dft_lie_higher_by_eV": [0.21, 0.46], "bonded_neighbours_Å": {"O109": "Sn85 1.97, Sn90 1.98", "O121": "Sn135 1.94, Sn143 1.95", "O131": "Sn136 1.94, Sn143 1.95", "O123": "Sn139 1.95, Sn133 1.95", "O127": "Sn139 1.95, Sn134 1.95", "Sn139": "O123 1.95, O127 1.95, O110 2.01, O126 2.16, O129 2.16", "Sn143": "O131 1.95, O121 1.95, O111 2.01, O122 2.11, O132 2.11", "Sn133": "O123 1.95, O128 2.04, O117 2.05, O115 2.06, F144 2.09, F149 2.15"}, "gap_eV": {"r²SCAN+rVV10": 1.68, "HSE06-D3(BJ)": 2.74}, "dipole_e_Å": 1.01, "positions_Å": "O109 7.17 0.92 16.01; O121 9.44 0.78 18.42; O123 6.51 -1.29 18.44; O127 4.86 1.07 18.44; O131 7.81 3.11 18.42; Sn133 7.75 -2.73 18.02; Sn139 4.66 -0.83 18.03; Sn143 9.67 2.67 18.02"}, {"state": "SnF(acnac)₃", "formula": "SnC₁₅H₂₄N₃O₃F", "other_starts_relaxed_by_dft_lie_higher_by_eV": [0.01], "bonded_neighbours_Å": {"Sn1": "F2 1.96, N24 2.11, N39 2.11, N9 2.11, O3 2.14, O18 2.14"}, "bader_charges_e": {"Sn1": 2.57, "F2": -0.77, "O3": -1.24, "N9": -1.32, "O18": -1.25, "N24": -1.33, "O33": -1.26, "N39": -1.31}, "homo_lumo_gap_eV": {"r²SCAN+rVV10": 3.26, "HSE06-D3(BJ)": 4.06}, "positions_Å": "Sn1 9.57 9.64 10.46; F2 7.74 8.94 10.49; O3 8.89 10.82 8.82; C4 9.24 12.01 8.51; C5 8.30 12.73 7.59; C6 10.41 12.64 8.94; C7 11.40 12.05 9.73; C8 12.65 12.82 10.02; N9 11.30 10.85 10.26; H10 8.11 12.11 6.71; H11 7.34 12.86 8.09; H12 8.68 13.70 7.27; H13 10.59 13.65 8.58; H14 12.80 13.64 9.30; H15 12.59 13.25 11.02; H16 13.53 12.17 9.99; H17 12.10 10.51 10.77; O18 8.72 11.30 11.52; C19 8.08 11.22 12.62; C20 7.12 12.35 12.88; C21 8.23 10.21 13.57; C22 9.14 9.16 13.48; C23 9.29 8.23 14.65; N24 9.89 8.92 12.42; H25 6.32 12.30 12.13; H26 6.69 12.31 13.87; H27 7.64 13.30 12.74; H28 7.64 10.28 14.47; H29 8.66 7.35 14.49; H30 10.32 7.88 14.75; H31 8.98 8.71 15.58; H32 10.57 8.18 12.50; O33 11.92 8.30 10.89; C34 12.63 7.85 9.95; C35 14.09 7.58 10.26; C36 12.15 7.57 8.66; C37 10.81 7.63 8.29; C38 10.41 7.04 6.96; N39 9.82 8.13 9.02; H40 14.15 6.82 11.04; H41 14.64 7.23 9.39; H42 14.55 8.48 10.65; H43 12.84 7.16 7.94; H44 9.63 6.29 7.10; H45 9.99 7.82 6.32; H46 11.25 6.58 6.45; H47 8.91 8.01 8.59"}, {"state": "SnF₄", "formula": "SnF₄", "bonded_neighbours_Å": {"Sn1": "F5 1.88, F4 1.88, F2 1.88, F3 1.88"}, "bader_charges_e": {"Sn1": 2.72, "F5": -0.68}}]}, "notes_on_the_results": {"doubts": ["In the surface with 2 acnac on its Sn atom and 2 F fewer the ligands come within 2.5 Å of their periodic images, so its energy is that of a crowded layer.", "In the surface with 3 acnac on its Sn atom and 3 F fewer the ligands come within 2.5 Å of their periodic images, so its energy is that of a crowded layer."]}, "run_times": ["r²SCAN+rVV10 relaxation in our DFT code, with the learned potential PET-MAD choosing the steps, 17 runs (151 to 198 atoms): 72 to 360 s each on 16 vCPUs (AMD EPYC, AMD EPYC 9755, Intel Xeon).", "r²SCAN+rVV10 single point in our DFT code, with a search for lower electronic states, 17 runs (151 to 198 atoms): 98 to 339 s each on 16 vCPUs (AMD EPYC, AMD EPYC 9755, Intel Xeon, Intel Xeon 6975P-C).", "search for low forms with the learned potential PET-MAD and D3(BJ), 9 runs (151 to 198 atoms): 2,344 to 7,592 s each on 16 vCPUs (AMD EPYC, Intel Xeon).", "search for low forms with the learned potential PET-MAD and D3(BJ) (156 atoms): 2,001 s on 32 vCPUs (Intel Xeon).", "rev-vdW-DF2 single point in our DFT code, with a search for lower electronic states, 5 runs (151 to 198 atoms): 67 to 214 s each on 16 vCPUs (AMD EPYC, AMD EPYC 9755, Intel Xeon).", "RPBE single point in our DFT code, with a search for lower electronic states, 5 runs (151 to 198 atoms): 55 to 159 s each on 16 vCPUs (AMD EPYC, AMD EPYC 9755, Intel Xeon).", "HSE06-D3(BJ) single point in our DFT code, with a search for lower electronic states (156 atoms): 15 s on one H200.", "ωB97M-V single point in our DFT code, with a search for lower electronic states (156 atoms): 35 s on one H200.", "HSE06-D3(BJ) single point in our DFT code, with a search for lower electronic states, 2 runs (184 to 198 atoms): 23 to 26 s each on one H100.", "ωB97M-V single point in our DFT code, with a search for lower electronic states (198 atoms): 51 s on one H100.", "search for a molecule's low forms with the learned potential OrbMol-v2, 4 runs (2 to 47 atoms): 13 to 550 s each on 8 vCPUs (AMD EPYC, Intel Xeon).", "r²SCAN+rVV10 relaxation of a molecule in our DFT code, with the learned potential OrbMol-v2 choosing the steps, 5 runs (2 to 47 atoms): 12 to 234 s each on 16 vCPUs (AMD EPYC).", "r²SCAN+rVV10 single point of a molecule in our DFT code, with a search for lower electronic states, 3 runs (2 to 16 atoms): 32 to 53 s each on 8 vCPUs (AMD EPYC).", "rev-vdW-DF2 single point of a molecule in our DFT code, with a search for lower electronic states, 3 runs (2 to 16 atoms): 18 to 33 s each on 8 vCPUs (AMD EPYC).", "RPBE single point of a molecule in our DFT code, with a search for lower electronic states, 3 runs (2 to 16 atoms): 9 to 18 s each on 8 vCPUs (AMD EPYC).", "HSE06-D3(BJ) single point of a molecule in our DFT code, with a search for lower electronic states, 2 runs (5 to 16 atoms): 10 to 19 s each on one H200.", "ωB97M-V single point of a molecule in our DFT code, with a search for lower electronic states, 2 runs (5 to 16 atoms): 13 to 20 s each on one H200.", "HSE06-D3(BJ) single point of a molecule in our DFT code, with a search for lower electronic states (2 atoms): 19 s on 8 vCPUs (AMD EPYC).", "ωB97M-V single point of a molecule in our DFT code, with a search for lower electronic states (2 atoms): 66 s on 8 vCPUs (AMD EPYC).", "HSE06-D3(BJ) single point in our DFT code, with a search for lower electronic states, 2 runs (151 atoms): 732 to 964 s each on 16 vCPUs (AMD EPYC, Intel Xeon).", "ωB97M-V single point in our DFT code, with a search for lower electronic states, 2 runs (151 atoms): 1,204 to 1,850 s each on 16 vCPUs (AMD EPYC, Intel Xeon).", "r²SCAN+rVV10 single point of a molecule in our DFT code, with a search for lower electronic states, 2 runs (47 atoms): 83 to 181 s each on 16 vCPUs (AMD EPYC, Intel Xeon).", "rev-vdW-DF2 single point of a molecule in our DFT code, with a search for lower electronic states (47 atoms): 110 s on 16 vCPUs (Intel Xeon).", "RPBE single point of a molecule in our DFT code, with a search for lower electronic states (47 atoms): 39 s on 16 vCPUs (AMD EPYC).", "HSE06-D3(BJ) single point of a molecule in our DFT code, with a search for lower electronic states (47 atoms): 16 s on one H100.", "ωB97M-V single point of a molecule in our DFT code, with a search for lower electronic states (47 atoms): 38 s on one H100."]}